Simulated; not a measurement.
{"formula": "V2IrC", "space_group": "R-3m", "property": "optical response and colour of a metal", "method": {"name": "r²SCAN", "program": "dft", "known_error": "In our tests on 21 metals, its reflectance near 633 nm missed the measured one by 4 percentage points in the median, but by 19 to 28 in copper, TiN and AuAl₂, and in an earlier test by 38 in VN."}, "notes": ["The spectrum is that of independent particles, without local fields or spin–orbit coupling. The free electrons' damping isn't calculated, but taken as 0.1 eV. The transitions between bands are smeared by 0.1 eV, and their lifetimes, which would smooth peaks and dips, are left out.", "A reflectance is a flat surface's at normal incidence, and the colour is that of its mirror reflection in daylight. They and ε are means over polarisations. The film is free-standing and has that mean ε, and the sunlight is AM1.5G. The sphere is far smaller than the wavelength, and a value for a range is a mean over photon energy.", "The lowest plasmon is taken as the first energy at which ε₁ rises through zero with an ε₂ under 2, or under 5 if that zero is sharp. The strongest peak of energy loss can lie far higher. Over 8 eV ε₁ often grazes zero, so the plasmon can be many eV wide, and another zero could have counted. Its energy hasn't been tested against measurement."], "values": {"unscreened_plasma_energy_of_free_electrons_eV": 5.32, "least_unscreened_plasma_energy_over_polarisations_eV": 3.04, "polarisation_of_plasmon_and_onset": "across c", "lowest_plasmon_eV": 12.23, "interband_onset_eV": null, "reflectance_percent": {"450 nm": 64, "550 nm": 62, "633 nm": 64, "650 nm": 65}, "permittivity_at_633_nm": {"ε1": -4.6, "ε2": 33}, "interband_ε2": {"0.5 eV": 70, "0.75 eV": 65, "1 eV": 38, "1.25 eV": 34, "1.5 eV": 39, "2 eV": 31, "3 eV": 17, "5 eV": 13}, "plasmonic_quality_−ε1/ε2_at_633_nm": 0.14, "colour_CIELAB": {"L*": 83, "a*": 0, "b*": -1, "C*": 1}, "sunlight_absorbed_by_an_opaque_piece_percent": 35, "daylight_through_a_10_nm_film_percent": 13, "width_of_hyperbolic_range_eV": 0.0, "absorption_of_a_small_sphere_in_water_um2_per_um3": {"400 to 700 nm": 9.9, "700 to 1350 nm": 3.4}, "mean_interband_ε2_from_800_to_2500_nm": 48}, "structure": {"cell": {"a": 2.838, "c": 19.632}, "sites": [["V", "6c", 0, 0, 0.2244], ["Ir", "3a", 0, 0, 0], ["C", "3b", 0, 0, 0.5]], "relaxed_in": "r²SCAN", "starting_structure": "a calculated one from the Alexandria database"}, "ground_state": {"method": "r²SCAN", "program": "dft", "energy_above_hull_meV_per_atom": 33, "magnetic_order": "none"}, "notes_on_the_results": {"notes": ["The free electrons' plasma energy is 5.32 eV (6.2 across c and 3.0 along c). The plasmon is given for light polarised across c, where the crystal conducts best. That polarisation's ε₁ first rises through zero at 1.41 eV, but with an ε₂ of 35 that is too damped to count as a plasmon. The lowest zero that is sharp, or has little loss, is the plasmon at 12.23 eV.", "Up to 8 eV, the mean ε₂ of the transitions between bands has a local peak of 16 at 3.9 eV. For light polarised across c, the ε₂ of the transitions between bands is already over 1 at 0.3 eV, the lowest energy that is looked at, so no onset is given. A clear window, in which it stays under 1 just above the plasmon, is looked for only where the plasmon lies under 5 eV.", "Between 0.5 and 5 eV, a small sphere of it in water absorbs with its most prominent peak at 3.48 eV, where its cross-section for each volume is 29 μm² per μm³ and ε is −3.0 + 12i for the polarisation that absorbs most. By 5 eV that cross-section has risen further, to 44. The sphere's plasmon needs ε₁ near −3.5 and a small ε₂.", "From 0.35 eV to 1.40 eV, ε₁ is negative for one polarisation and positive for another, and that is the widest of several such stretches. But to count as hyperbolic it has to be larger in size than ε₂ in both, and no such range is 0.05 eV wide. Within that stretch it comes nearest at 0.59 eV, where ε is −69 + 94i across c and 30 + 63i along c."]}, "run_times": {"this_property": ["r²SCAN single point with independent-particle optics (4 atoms, 1,350 k-points, 57 bands, k·p interpolation between the k-points): 47 s on 4 vCPUs (Intel Xeon)."]}}